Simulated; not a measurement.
{"material": "monolayer TiS₃ on Pd(100)", "family": "contacts to monolayer semiconductors", "design": {"channel": "TiS3", "contact": "Pd", "face": "(100)"}, "system": "monolayer TiS₃ on Pd(100)", "channel": "TiS₃", "contact": "Pd", "contact_structure": "fcc", "contact_face": "(100)", "method": "One unstrained sheet on a slab of the contact, relaxed in r²SCAN+rVV10 by our DFT code, with 0.1 eV of Gaussian smearing, from a structure that the learned potential PET-MAD had chosen and relaxed. The free sheet's HSE06 band edges, with spin–orbit shifts from r²SCAN in VASP, are placed by the electrostatic potential at the sheet's innermost atoms. The values are the cells' weighted mean.", "check_against_measurements": {"summary": "Against published spectra of 18 monolayers on clean conductors (such as those of Bruix et al.), hole barriers were 0.20 eV off (root mean square, and 0.64 at worst), and the change from one channel to another 0.13 eV off, while three monolayer transistors' electron barriers (Xing et al. and Liu et al.) were 0.16 to 0.63 eV under the calculated ones. The change from one contact to another is much less sure: in those spectra it was 0.23 eV off, no better than predicting no change (0.20), and in devices, mostly of thicker flakes that were calculated as one sheet, it was 0.34 eV off against 0.42, a gain that rests on one laboratory's series, with only 5 of 14 large calculated changes measured at half their size or more. One more measured contact gave no result, as its relaxation didn't settle. A later comparison, with one spectrum each of MoSSe, WSSe, PtTe₂, phosphorene, arsenene and PbI₂ (such as that of Sakano et al.), was worse: their hole barriers were 0.38 eV off (0.73 for phosphorene), and a change of channel 0.41 eV, against 0.73 for predicting none. Beyond those, only the dichalcogenides of Mo and W, PtSe₂, InSe and GaSe were compared. The other properties, the metallic compounds and most of the other contacts weren't.", "properties": {"electron barrier": {"bar": "missed, with an error of 0.23 eV in a change of contact in spectra, against 0.20 for predicting no change, though it met the bar in devices and, over all the spectra, for a change of channel", "least_change_taken_as_resolved": "0.45 eV"}, "hole barrier": {"bar": "missed, with an error of 0.23 eV in a change of contact in spectra, against 0.20 for predicting no change, though it met the bar in devices and, over all the spectra, for a change of channel", "least_change_taken_as_resolved": "0.45 eV"}}, "failed": {"a barrier's change between two contacts, against spectra": "an error in a change of 0.23 eV, against a bar of 0.40 and 0.20 for predicting no change, though it beat that against devices"}}, "limits": "This is an ideal, clean and static contact to an undoped sheet, unlike a metal that is evaporated straight onto one. The free sheet's edges are moved rigidly, which leaves out the contact's screening of the gap and the mixing of their states. Barriers read from transistors can be far lower. Only pure Fe, Co and Ni have spin, and no charge density wave is looked for, though a contact's free top layer can relax into one. The sheet can shift one thin slab's work function by up to about 0.3 eV.", "caution": "Some of these results are doubtful; see the notes after them.", "definitions": "The electron barrier is the sheet's conduction edge less the Fermi level, and the hole barrier the Fermi level less its valence edge. The spacing is between the two facing planes of atoms. The work of separation parts the two without letting either relax.", "free_sheet": {"structure": "ZrSe₃ type", "lattice_A": [3.401, 5.006], "ionisation_energy_eV": 5.817, "electron_affinity_eV": 4.702}, "values": {"electron_barrier_eV": 0.301, "hole_barrier_eV": 0.815, "work_function_of_slab_underside_eV": 5.164, "vacuum_level_change_on_adding_sheet_eV": -0.133, "rigid_work_of_separation_J_per_m2": 1.553, "spacing_between_outer_planes_A": 2.115}, "cells": [{"contact_thickness": "5 planes", "contact_strains": [0.0303, -0.0289], "area_A2": 68.1, "weight": 0.5, "values": {"electron_barrier_eV": 0.297, "hole_barrier_eV": 0.818, "work_function_of_slab_underside_eV": 5.159, "vacuum_level_change_on_adding_sheet_eV": -0.132, "rigid_work_of_separation_J_per_m2": 1.552, "spacing_between_outer_planes_A": 2.119}, "largest_force_eV_per_A": 0.021, "structure_from_learned_potential": {"cell_A": [[6.802, 5.006, 0.0], [-6.802, 5.006, 0.0], [0.0, 0.0, 29.704]], "symbols": ["Ti", "Ti", "S", "S", "S", "S", "S", "S", "Ti", "Ti", "S", "S", "S", "S", "S", "S", "Ti", "Ti", "S", "S", "S", "S", "S", "S", "Ti", "Ti", "S", "S", "S", "S", "S", "S", "Pd", "Pd", "Pd", "Pd", "Pd", "Pd", "Pd", "Pd", "Pd", "Pd", "Pd", "Pd", "Pd", "Pd", "Pd", "Pd", "Pd", "Pd", "Pd", "Pd", "Pd", "Pd", "Pd", "Pd", "Pd", "Pd", "Pd", "Pd", "Pd", "Pd", "Pd", "Pd", "Pd", "Pd", "Pd", "Pd", "Pd", "Pd", "Pd", "Pd", "Pd", "Pd", "Pd", "Pd", "Pd"], "positions_A": [[-3.225, 5.281, 21.21], [-1.523, 7.785, 18.537], [-3.122, 6.719, 17.028], [-1.521, 6.292, 22.698], [-3.321, 8.801, 16.988], [-1.526, 9.271, 22.696], [-3.214, 7.784, 20.304], [-1.528, 5.281, 19.42], [0.181, 0.278, 21.209], [1.897, 2.778, 18.55], [0.361, 1.782, 16.92], [1.879, 1.29, 22.704], [0.007, 3.838, 17.04], [1.88, 4.261, 22.691], [0.19, 2.769, 20.304], [1.879, 0.278, 19.423], [0.177, 5.278, 21.202], [1.856, 7.782, 18.55], [0.277, 6.76, 16.985], [1.875, 6.295, 22.693], [0.083, 8.843, 17.029], [1.876, 9.268, 22.703], [0.171, 7.785, 20.305], [1.88, 5.283, 19.414], [3.581, 5.285, 21.201], [5.275, 7.783, 18.588], [3.75, 6.722, 17.028], [5.276, 6.299, 22.698], [3.404, 8.778, 16.938], [5.281, 9.264, 22.696], [3.568, 7.793, 20.306], [5.288, 5.288, 19.419], [-4.497, 3.349, 14.824], [-3.044, 5.615, 14.953], [-1.512, 7.787, 14.761], [-2.233, 1.619, 14.847], [-0.79, 3.944, 14.848], [0.779, 6.116, 14.846], [0.021, -0.053, 14.955], [1.473, 2.214, 14.822], [3.003, 4.451, 14.849], [0.378, 8.065, 12.864], [-4.913, 5.284, 12.864], [-3.401, 7.509, 12.864], [2.645, 6.396, 12.864], [-2.645, 3.615, 12.864], [-1.134, 5.84, 12.864], [4.913, 4.728, 12.864], [-0.378, 1.947, 12.864], [1.134, 4.172, 12.864], [-1.512, 7.787, 10.899], [0.0, 0.0, 10.899], [1.512, 2.225, 10.899], [0.756, 6.118, 10.899], [-4.535, 3.337, 10.899], [-3.023, 5.562, 10.899], [3.023, 4.45, 10.899], [-2.267, 1.669, 10.899], [-0.756, 3.894, 10.899], [-3.401, 7.509, 8.938], [4.913, 4.728, 8.938], [-0.378, 1.947, 8.938], [-1.134, 5.84, 8.938], [0.378, 8.065, 8.938], [-4.913, 5.284, 8.938], [1.134, 4.172, 8.938], [2.645, 6.396, 8.938], [-2.645, 3.615, 8.938], [1.512, 2.225, 7.0], [3.023, 4.45, 7.0], [-2.267, 1.669, 7.0], [-3.023, 5.562, 7.0], [-1.512, 7.787, 7.0], [0.0, 0.0, 7.0], [-0.756, 3.894, 7.0], [0.756, 6.118, 7.0], [-4.535, 3.337, 7.0]]}, "structure_after_dft": {"cell_A": [[6.802, 5.006, 0.0], [-6.802, 5.006, 0.0], [0.0, 0.0, 29.704]], "symbols": ["Ti", "Ti", "S", "S", "S", "S", "S", "S", "Ti", "Ti", "S", "S", "S", "S", "S", "S", "Ti", "Ti", "S", "S", "S", "S", "S", "S", "Ti", "Ti", "S", "S", "S", "S", "S", "S", "Pd", "Pd", "Pd", "Pd", "Pd", "Pd", "Pd", "Pd", "Pd", "Pd", "Pd", "Pd", "Pd", "Pd", "Pd", "Pd", "Pd", "Pd", "Pd", "Pd", "Pd", "Pd", "Pd", "Pd", "Pd", "Pd", "Pd", "Pd", "Pd", "Pd", "Pd", "Pd", "Pd", "Pd", "Pd", "Pd", "Pd", "Pd", "Pd", "Pd", "Pd", "Pd", "Pd", "Pd", "Pd"], "positions_A": [[-3.224, 5.292, 21.15], [-1.521, 7.792, 18.495], [-3.149, 6.718, 17.016], [-1.508, 6.307, 22.643], [-3.306, 8.825, 16.967], [-1.534, 9.278, 22.643], [-3.223, 7.796, 20.254], [-1.528, 5.291, 19.37], [0.182, 0.281, 21.15], [1.881, 2.78, 18.488], [0.282, 1.758, 16.898], [1.891, 1.302, 22.649], [0.072, 3.89, 17.04], [1.87, 4.271, 22.639], [0.181, 2.774, 20.249], [1.88, 0.283, 19.371], [0.179, 5.288, 21.143], [1.879, 7.798, 18.487], [0.265, 6.76, 16.962], [1.891, 6.308, 22.638], [0.109, 8.867, 17.018], [1.869, 9.276, 22.649], [0.182, 7.788, 20.253], [1.88, 5.29, 19.366], [3.581, 5.291, 21.143], [5.281, 7.792, 18.503], [3.691, 6.689, 17.036], [5.29, 6.309, 22.642], [3.481, 8.82, 16.901], [5.272, 9.276, 22.642], [3.58, 7.805, 20.248], [5.288, 5.288, 19.37], [-4.491, 3.337, 14.846], [-3.044, 5.608, 14.942], [-1.512, 7.787, 14.804], [-2.23, 1.631, 14.848], [-0.794, 3.932, 14.847], [0.775, 6.117, 14.837], [0.021, -0.046, 14.941], [1.468, 2.226, 14.845], [3.003, 4.452, 14.837], [0.378, 8.065, 12.866], [-4.913, 5.284, 12.866], [-3.401, 7.509, 12.866], [2.645, 6.396, 12.866], [-2.645, 3.615, 12.866], [-1.134, 5.84, 12.866], [4.913, 4.728, 12.866], [-0.378, 1.947, 12.866], [1.134, 4.172, 12.866], [-1.512, 7.787, 10.928], [0.0, 0.0, 10.928], [1.512, 2.225, 10.928], [0.756, 6.118, 10.928], [-4.535, 3.337, 10.928], [-3.023, 5.562, 10.928], [3.023, 4.45, 10.928], [-2.267, 1.669, 10.928], [-0.756, 3.894, 10.928], [-3.401, 7.509, 8.996], [4.913, 4.728, 8.996], [-0.378, 1.947, 8.996], [-1.134, 5.84, 8.996], [0.378, 8.065, 8.996], [-4.913, 5.284, 8.996], [1.134, 4.172, 8.996], [2.645, 6.396, 8.996], [-2.645, 3.615, 8.996], [1.512, 2.225, 7.073], [3.023, 4.45, 7.073], [-2.267, 1.669, 7.073], [-3.023, 5.562, 7.073], [-1.512, 7.787, 7.073], [0.0, 0.0, 7.073], [-0.756, 3.894, 7.073], [0.756, 6.118, 7.073], [-4.535, 3.337, 7.073]]}}, {"contact_thickness": "6 planes", "contact_strains": [0.0303, -0.0289], "area_A2": 68.1, "weight": 0.5, "values": {"electron_barrier_eV": 0.304, "hole_barrier_eV": 0.812, "work_function_of_slab_underside_eV": 5.169, "vacuum_level_change_on_adding_sheet_eV": -0.135, "rigid_work_of_separation_J_per_m2": 1.554, "spacing_between_outer_planes_A": 2.111}, "largest_force_eV_per_A": 0.026, "structure_from_learned_potential": {"cell_A": [[6.802, 5.006, 0.0], [-6.802, 5.006, 0.0], [0.0, 0.0, 31.668]], "symbols": ["Ti", "Ti", "S", "S", "S", "S", "S", "S", "Ti", "Ti", "S", "S", "S", "S", "S", "S", "Ti", "Ti", "S", "S", "S", "S", "S", "S", "Ti", "Ti", "S", "S", "S", "S", "S", "S", "Pd", "Pd", "Pd", "Pd", "Pd", "Pd", "Pd", "Pd", "Pd", "Pd", "Pd", "Pd", "Pd", "Pd", "Pd", "Pd", "Pd", "Pd", "Pd", "Pd", "Pd", "Pd", "Pd", "Pd", "Pd", "Pd", "Pd", "Pd", "Pd", "Pd", "Pd", "Pd", "Pd", "Pd", "Pd", "Pd", "Pd", "Pd", "Pd", "Pd", "Pd", "Pd", "Pd", "Pd", "Pd", "Pd", "Pd", "Pd", "Pd", "Pd", "Pd", "Pd", "Pd", "Pd"], "positions_A": [[-3.225, 5.281, 23.173], [-1.522, 7.785, 20.501], [-3.122, 6.72, 18.992], [-1.52, 6.293, 24.662], [-3.32, 8.802, 18.952], [-1.526, 9.272, 24.659], [-3.213, 7.785, 22.268], [-1.527, 5.281, 21.384], [0.181, 0.278, 23.173], [1.898, 2.779, 20.513], [0.361, 1.783, 18.884], [1.88, 1.291, 24.668], [0.008, 3.838, 19.003], [1.88, 4.262, 24.655], [0.19, 2.77, 22.268], [1.88, 0.279, 21.386], [0.178, 5.278, 23.165], [1.856, 7.782, 20.513], [0.277, 6.76, 18.948], [1.876, 6.296, 24.657], [0.083, 8.843, 18.992], [1.876, 9.268, 24.666], [0.171, 7.786, 22.269], [1.88, 5.284, 21.377], [3.581, 5.286, 23.165], [5.276, 7.784, 20.551], [3.75, 6.722, 18.992], [5.277, 6.299, 24.661], [3.405, 8.779, 18.901], [5.281, 9.265, 24.659], [3.568, 7.794, 22.269], [5.288, 5.288, 21.382], [-4.497, 3.348, 16.786], [-3.044, 5.614, 16.916], [-1.512, 7.787, 16.723], [-2.233, 1.619, 16.81], [-0.79, 3.944, 16.81], [0.779, 6.115, 16.809], [0.021, -0.054, 16.917], [1.473, 2.213, 16.785], [3.003, 4.45, 16.811], [0.378, 8.065, 14.828], [-4.913, 5.284, 14.828], [-3.401, 7.509, 14.828], [2.645, 6.396, 14.828], [-2.645, 3.615, 14.828], [-1.134, 5.84, 14.828], [4.913, 4.728, 14.828], [-0.378, 1.947, 14.828], [1.134, 4.172, 14.828], [-1.512, 7.787, 12.861], [0.0, 0.0, 12.861], [1.512, 2.225, 12.861], [0.756, 6.118, 12.861], [-4.535, 3.337, 12.861], [-3.023, 5.562, 12.861], [3.023, 4.45, 12.861], [-2.267, 1.669, 12.861], [-0.756, 3.894, 12.861], [-3.401, 7.509, 10.898], [4.913, 4.728, 10.898], [-0.378, 1.947, 10.898], [-1.134, 5.84, 10.898], [0.378, 8.065, 10.898], [-4.913, 5.284, 10.898], [1.134, 4.172, 10.898], [2.645, 6.396, 10.898], [-2.645, 3.615, 10.898], [1.512, 2.225, 8.938], [3.023, 4.45, 8.938], [-2.267, 1.669, 8.938], [-3.023, 5.562, 8.938], [-1.512, 7.787, 8.938], [0.0, 0.0, 8.938], [-0.756, 3.894, 8.938], [0.756, 6.118, 8.938], [-4.535, 3.337, 8.938], [-0.378, 1.947, 7.0], [1.134, 4.172, 7.0], [2.645, 6.396, 7.0], [-4.913, 5.284, 7.0], [-3.401, 7.509, 7.0], [4.913, 4.728, 7.0], [-2.645, 3.615, 7.0], [-1.134, 5.84, 7.0], [0.378, 8.065, 7.0]]}, "structure_after_dft": {"cell_A": [[6.802, 5.006, 0.0], [-6.802, 5.006, 0.0], [0.0, 0.0, 31.668]], "symbols": ["Ti", "Ti", "S", "S", "S", "S", "S", "S", "Ti", "Ti", "S", "S", "S", "S", "S", "S", "Ti", "Ti", "S", "S", "S", "S", "S", "S", "Ti", "Ti", "S", "S", "S", "S", "S", "S", "Pd", "Pd", "Pd", "Pd", "Pd", "Pd", "Pd", "Pd", "Pd", "Pd", "Pd", "Pd", "Pd", "Pd", "Pd", "Pd", "Pd", "Pd", "Pd", "Pd", "Pd", "Pd", "Pd", "Pd", "Pd", "Pd", "Pd", "Pd", "Pd", "Pd", "Pd", "Pd", "Pd", "Pd", "Pd", "Pd", "Pd", "Pd", "Pd", "Pd", "Pd", "Pd", "Pd", "Pd", "Pd", "Pd", "Pd", "Pd", "Pd", "Pd", "Pd", "Pd", "Pd", "Pd"], "positions_A": [[-3.224, 5.294, 23.098], [-1.521, 7.793, 20.444], [-3.15, 6.72, 18.967], [-1.508, 6.309, 24.591], [-3.302, 8.83, 18.92], [-1.533, 9.279, 24.591], [-3.224, 7.798, 22.201], [-1.528, 5.293, 21.319], [0.182, 0.282, 23.098], [1.879, 2.78, 20.434], [0.276, 1.756, 18.845], [1.891, 1.304, 24.597], [0.08, 3.898, 18.996], [1.87, 4.273, 24.587], [0.181, 2.774, 22.196], [1.88, 0.285, 21.318], [0.179, 5.289, 23.091], [1.881, 7.801, 20.432], [0.262, 6.758, 18.915], [1.891, 6.31, 24.587], [0.11, 8.868, 18.969], [1.87, 9.278, 24.597], [0.184, 7.789, 22.201], [1.88, 5.291, 21.316], [3.581, 5.293, 23.091], [5.282, 7.794, 20.446], [3.685, 6.685, 18.992], [5.29, 6.31, 24.59], [3.488, 8.826, 18.846], [5.273, 9.278, 24.591], [3.58, 7.808, 22.195], [5.289, 5.29, 21.319], [-4.49, 3.33, 16.808], [-3.048, 5.606, 16.902], [-1.512, 7.787, 16.764], [-2.23, 1.631, 16.808], [-0.794, 3.931, 16.807], [0.774, 6.113, 16.794], [0.025, -0.044, 16.901], [1.467, 2.232, 16.808], [3.004, 4.456, 16.793], [0.378, 8.065, 14.823], [-4.913, 5.284, 14.823], [-3.401, 7.509, 14.823], [2.645, 6.396, 14.823], [-2.645, 3.615, 14.823], [-1.134, 5.84, 14.823], [4.913, 4.728, 14.823], [-0.378, 1.947, 14.823], [1.134, 4.172, 14.823], [-1.512, 7.787, 12.88], [0.0, 0.0, 12.88], [1.512, 2.225, 12.88], [0.756, 6.118, 12.88], [-4.535, 3.337, 12.88], [-3.023, 5.562, 12.88], [3.023, 4.45, 12.88], [-2.267, 1.669, 12.88], [-0.756, 3.894, 12.88], [-3.401, 7.509, 10.943], [4.913, 4.728, 10.943], [-0.378, 1.947, 10.943], [-1.134, 5.84, 10.943], [0.378, 8.065, 10.943], [-4.913, 5.284, 10.943], [1.134, 4.172, 10.943], [2.645, 6.396, 10.943], [-2.645, 3.615, 10.943], [1.512, 2.225, 9.013], [3.023, 4.45, 9.013], [-2.267, 1.669, 9.013], [-3.023, 5.562, 9.013], [-1.512, 7.787, 9.013], [0.0, 0.0, 9.013], [-0.756, 3.894, 9.013], [0.756, 6.118, 9.013], [-4.535, 3.337, 9.013], [-0.378, 1.947, 7.087], [1.134, 4.172, 7.087], [2.645, 6.396, 7.087], [-4.913, 5.284, 7.087], [-3.401, 7.509, 7.087], [4.913, 4.728, 7.087], [-2.645, 3.615, 7.087], [-1.134, 5.84, 7.087], [0.378, 8.065, 7.087]]}}], "notes_on_the_results": {"notes": ["in the slab's own method the sheet's conduction edge lies at −0.07 eV from the Fermi level, so with 0.1 eV of smearing electrons enter that band and hold the Fermi level there; the electron barrier uses HSE06's edge with its spin–orbit shift, which lies at +0.37 eV from that one", "the sheet is chemically bound, by over 1 J/m², so mixed states may lie in its gap, and the barriers only say where the free sheet's edges would lie"]}, "run_times": ["starting structure from the learned potential PET-MAD, 2 runs (77 to 86 atoms): 73 to 75 s each on 16 vCPUs (AMD EPYC).", "r²SCAN+rVV10 relaxation in our DFT code, 2 runs (77 to 86 atoms): 397 to 983 s each on 16 vCPUs (AMD EPYC).", "r²SCAN+rVV10 single point in our DFT code, 2 runs (77 to 86 atoms): 169 to 245 s each on 60 vCPUs (Intel Xeon).", "r²SCAN+rVV10 single points on the whole and its two parts in our DFT code, 2 runs (77 to 86 atoms): 169 to 365 s each on 16 vCPUs (AMD EPYC, Intel Xeon)."]}